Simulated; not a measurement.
{"formula": "Ge3As2Se6", "space_group": "R-3m", "property": "relaxed structure and formation energy", "method": {"name": "r²SCAN+rVV10", "program": "dft", "known_error": "On layered crystals in our tests, it missed measured formation enthalpies by 0.08 eV per atom and volumes by 1.9% on average. Its competing phases and elements may have used any of our builds. Put on one zero, their energies agreed within 0.13 meV per atom in nine of ten, but about one magnetic run in fifty ended in another state."}, "notes": ["A learned potential took the relaxation's first steps, and DFT finished it. No distortion of lower symmetry was looked for, except any that an order of spins or orbitals brings, so the crystal may be unstable against one.", "The hull is built from a list of measured and predicted phases of these elements, in the same method. Most of those were relaxed by a learned potential and then loosely by DFT, which in a few left the potential's cell as it was.", "A label such as Ge1 counts that element's sites, in the structure's order.", "The formation energy is relative to diamond Ge, grey As and trigonal Se.", "Our list of phases has no other structure of this formula, so none was compared."], "caution": "Some of these results are doubtful; see the notes after them.", "values": {"formation_energy_eV_per_atom": -0.134, "energy_above_hull_meV_per_atom": 112, "cohesive_energy_eV_per_atom": 3.27, "band_gap_eV": 0.39, "gap_is_direct": false, "least_direct_gap_eV": 0.43, "density_g_per_cm3": 5.67, "volume_Å3_per_atom": 22.41, "magnetic_order": "none", "dimensions_of_bonding": 2, "is_polar": false, "nearest_neighbours_Å": {"As–Se": 2.63, "Ge–Se": 2.75}, "neighbours": {"Ge1": "6 Se at 2.77 Å [GeSe₆ octahedron]", "Ge2": "6 Se (3 at 2.75 and 3 at 2.79 Å) [GeSe₆ octahedron]", "As": "6 Se (3 at 2.63 and 3 at 2.84 Å) [AsSe₆ octahedron, angles 86 to 95°]", "Se1": "3 Ge at 2.75 Å and 3 As at 2.84 Å", "Se2": "3 As at 2.63 Å", "Se3": "6 Ge (3 at 2.77 and 3 at 2.79 Å)"}, "shortest_distances_of_other_pairs_Å": {"Ge–Ge": 3.87}, "lowest_mixture_of_other_formulas": [{"formula": "GeSe2", "space_group": "I-42d", "share_of_atoms": 0.818, "formation_energy_eV_per_atom": -0.301, "structure_is_from": "the Materials Project"}, {"formula": "As", "share_of_atoms": 0.182}], "energy_above_that_mixture_meV_per_atom": 112}, "structure": {"cell": {"a": 3.868, "c": 57.085}, "sites": [["Ge", "3a", 0, 0, 0], ["Ge", "6c", 0, 0, 0.2751], ["As", "6c", 0, 0, 0.4504], ["Se", "6c", 0, 0, 0.0863], ["Se", "6c", 0, 0, 0.1919], ["Se", "6c", 0, 0, 0.3621]], "relaxed_in": "r²SCAN+rVV10", "before_relaxation": {"source": "a calculated one from the Alexandria database", "space_group": "R-3m", "cell": {"a": 3.91, "c": 59.062}, "sites": [["Ge", "3a", 0, 0, 0], ["Ge", "6c", 0, 0, 0.2763], ["As", "6c", 0, 0, 0.4479], ["Se", "6c", 0, 0, 0.0846], ["Se", "6c", 0, 0, 0.1952], ["Se", "6c", 0, 0, 0.3615]]}}, "notes_on_the_results": {"notes": ["With a gap as narrow as this crystal's, r²SCAN+rVV10 can put the wrong valley lowest, as it does in Ge.", "Through its 6 Se, Ge1 shares edges with 12 Ge, and corners with 6 Ge (Ge–Se–Ge 179°). Through its 6 Se, Ge2 shares edges with 9 Ge and 3 As, and corners with 3 Ge (Ge–Se–Ge 179°) and 3 As. Through its 6 Se, As shares edges with 3 Ge and 6 As, and corners with 3 Ge.", "The strongest bonds, judged by their lengths, form layers, and the shortest contact between those is Se–Se at 3.65 Å.", "No moments survive from a start with parallel spins.", "The band gap is indirect, from a point near k = (0.05, 0, 0.67) to a point near k = (0.05, 0.05, 1.5). At their nearest, the two edges' k-points lie 0.13 Å⁻¹ apart. The least direct gap lies at a point near k = (0.06, 0, 0.44). Here k is in the reciprocal axes of the conventional cell.", "In r²SCAN+rVV10, a gap as narrow as this crystal's is often half the real one, or less."]}, "run_times": {"relaxation_and_ground_state": ["The learned potential PET-MAD, first guess at the structure, which DFT may not use (11 atoms): 10 s on 4 vCPUs (Intel Xeon).", "r²SCAN+rVV10 single point (11 atoms, 49 k-points, spin-polarised): 12 s on 4 vCPUs (Intel Xeon 6975P-C).", "r²SCAN+rVV10 relaxation, 2 runs (11 atoms): 14 s (196 k-points, 4 steps) and 16 s (100 k-points, 7 steps) on 4 vCPUs (AMD EPYC).", "r²SCAN+rVV10 single point with band energies, 4 runs (11 atoms, 121 k-points): from 7 s (bands at 53 k-points) to 9 s (bands at 69 k-points) on 16 vCPUs (AMD EPYC), summing to 31 s.", "Together these used 12 vCPU-minutes."]}}